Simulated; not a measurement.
{"formula": "C16H14N4S2", "space_group": "Pc", "property": "relaxed structure and formation energy", "method": {"name": "r²SCAN+rVV10", "program": "dft", "known_error": "On molecular and organic crystals with hydrogen in our tests, none with a Hubbard U, it put 14 formation energies 0.1 eV per atom below their measured enthalpies, and made volumes 5% too small, on average. Its competing phases and elements may have used any of our builds. Put on one zero, their energies agreed within 0.13 meV per atom in nine of ten, but about one magnetic run in fifty ended in another state."}, "notes": ["The hull is built from a list of measured and predicted phases of these elements, in the same method. Most of those were relaxed by a learned potential and then loosely by DFT, which in a few left the potential's cell as it was.", "The formation energy leaves out zero-point energy, which matters with so much hydrogen.", "The cohesive energy is relative to free atoms, and not to free molecules.", "An organic compound can lie far above the hull and still keep, since its bonds change only over high barriers.", "The groups are judged by their atoms' distances, and leave out bonds to metals.", "A label such as C1 counts that element's sites, in the structure's order.", "The formation energy is relative to graphite, H₂ molecules, N₂ molecules and orthorhombic S₈.", "Our list of phases has no other structure of this formula, so none was compared.", "In a crystal of molecules, the gap in r²SCAN+rVV10 was typically 35 to 45% narrower than by G₀W₀ in our tests."], "values": {"formation_energy_eV_per_atom": 0.031, "energy_above_hull_meV_per_atom": 234, "cohesive_energy_eV_per_atom": 5.01, "band_gap_eV": 3.14, "gap_is_direct": false, "least_direct_gap_eV": 3.28, "density_g_per_cm3": 1.49, "volume_Å3_per_atom": 10.09, "magnetic_order": "none", "covalent_groups_of_non_metals_per_formula_unit": {"C16H14N4S2": 1}, "dimensions_of_bonding": 0, "is_polar": true, "nearest_neighbours_Å": {"C–H": 1.08, "C–N": 1.33, "C–C": 1.38, "C–S": 1.76}, "neighbours": {"C1, C4, C13 and C16": "1 H at 1.09 Å, 1 N at 1.33 to 1.34 Å and 1 C at 1.38 to 1.39 Å (N–C–C 122 to 123°)", "C2, C7, C8, C9, C11 and C15": "1 H at 1.08 to 1.09 Å and 2 C at 1.38 to 1.40 Å (C–C–C 116 to 121°)", "C3 and C14": "2 N at 1.33 to 1.34 Å (127° apart) and 1 S at 1.76 Å", "C5 and C12": "2 H at 1.09 Å (108° apart), 1 C at 1.50 Å and 1 S at 1.82 Å (C–C–S 114 to 115°)", "C6 and C10": "3 C at 1.39 to 1.50 Å", "H1, H2, H3, H4, H5, H6, H7, H8, H9, H10, H11, H12, H13 and H14": "1 C at 1.08 to 1.09 Å", "N1, N2, N3 and N4": "2 C at 1.33 to 1.34 Å (115 to 116° apart)", "S1 and S2": "2 C at 1.76 to 1.82 Å (103° apart)"}, "lowest_mixture_of_other_formulas": [{"formula": "(NH4)2S", "space_group": "Fm-3m", "share_of_atoms": 0.484, "formation_energy_eV_per_atom": -0.377, "structure_is_from": "OQMD"}, {"formula": "C", "share_of_atoms": 0.435}, {"formula": "C3H6N6", "space_group": "P2_1/c", "share_of_atoms": 0.046, "formation_energy_eV_per_atom": -0.23}, {"formula": "(NH4)2S5", "space_group": "P2_1/c", "share_of_atoms": 0.035, "formation_energy_eV_per_atom": -0.3, "structure_is_from": "the Materials Project"}], "energy_above_that_mixture_meV_per_atom": 234}, "structure": {"cell": {"a": 13.866, "b": 4.485, "c": 12.024, "beta": 103.61}, "sites": [["C", "2a", 0, -0.0109, 0], ["C", "2a", 0.0603, 0.1134, 0.602], ["C", "2a", 0.1281, 0.2554, 0.9651], ["C", "2a", 0.1577, -0.0168, 0.1274], ["C", "2a", 0.292, 0.4084, 0.4404], ["C", "2a", 0.3666, 0.4178, 0.8944], ["C", "2a", 0.3713, 0.4561, 0.7806], ["C", "2a", 0.4343, 0.2261, 0.9643], ["C", "2a", 0.4414, 0.3022, 0.7375], ["C", "2a", 0.5055, 0.0727, 0.9216], ["C", "2a", 0.5078, 0.1102, 0.8071], ["C", "2a", 0.5773, 0.1375, 0.4955], ["C", "2a", 0.7112, 0.4581, 0.2616], ["C", "2a", 0.7424, 0.1787, 0.1182], ["C", "2a", 0.8107, 0.4694, 0.7971], ["C", "2a", 0.8731, 0.4098, 0.2338], ["H", "2a", 0.0325, 0.2596, 0.6586], ["H", "2a", 0.21, 0.0902, 0.7048], ["H", "2a", 0.2993, 0.4458, 0.5314], ["H", "2a", 0.2997, 0.17, 0.4264], ["H", "2a", 0.3201, 0.3925, 0.2256], ["H", "2a", 0.4318, 0.1969, 0.0533], ["H", "2a", 0.4449, 0.3335, 0.6492], ["H", "2a", 0.5617, -0.0117, 0.7723], ["H", "2a", 0.5661, 0.3644, 0.4619], ["H", "2a", 0.5691, 0.1406, 0.5833], ["H", "2a", 0.6575, 0.4557, 0.8063], ["H", "2a", 0.8386, 0.3294, 0.8708], ["H", "2a", 0.9524, 0.4528, 0.2577], ["H", "2a", 0.9229, 0.0795, 0.4735], ["N", "2a", 0.0328, 0.1742, 0.9307], ["N", "2a", 0.1931, 0.1682, 0.0592], ["N", "2a", 0.6755, 0.2805, 0.1719], ["N", "2a", 0.8399, 0.2351, 0.1436], ["S", "2a", 0.1633, 0.5109, 0.871], ["S", "2a", 0.7074, 0.0654, 0.5015]], "relaxed_in": "r²SCAN+rVV10", "before_relaxation": {"source": "a measured one from the Crystallography Open Database", "space_group": "Pc", "cell": {"a": 13.953, "b": 4.642, "c": 12.389, "beta": 103.55}, "sites": [["C", "2a", 0, 0.0051, 0], ["C", "2a", 0.0584, 0.0813, 0.5976], ["C", "2a", 0.1259, 0.2578, 0.9648], ["C", "2a", 0.1551, 0.0082, 0.123], ["C", "2a", 0.2878, 0.4182, 0.4352], ["C", "2a", 0.3633, 0.4117, 0.8932], ["C", "2a", 0.3676, 0.4365, 0.7825], ["C", "2a", 0.4317, 0.234, 0.9614], ["C", "2a", 0.4363, 0.2825, 0.7437], ["C", "2a", 0.5018, 0.0816, 0.9241], ["C", "2a", 0.5028, 0.1057, 0.8126], ["C", "2a", 0.5736, 0.115, 0.4978], ["C", "2a", 0.7111, 0.4517, 0.2596], ["C", "2a", 0.7379, 0.1884, 0.1183], ["C", "2a", 0.8067, 0.4761, 0.7908], ["C", "2a", 0.8655, 0.421, 0.2276], ["H", "2a", 0.0341, 0.1977, 0.6462], ["H", "2a", 0.1969, 0.0546, 0.6886], ["H", "2a", 0.2981, 0.4513, 0.5144], ["H", "2a", 0.2989, 0.2149, 0.4246], ["H", "2a", 0.3239, 0.4426, 0.235], ["H", "2a", 0.43, 0.2175, 0.0357], ["H", "2a", 0.438, 0.2979, 0.6693], ["H", "2a", 0.5486, 0.0021, 0.7844], ["H", "2a", 0.5589, 0.3114, 0.4725], ["H", "2a", 0.5633, 0.1018, 0.5724], ["H", "2a", 0.6685, 0.4757, 0.8005], ["H", "2a", 0.831, 0.3614, 0.8527], ["H", "2a", 0.9317, 0.4731, 0.2457], ["H", "2a", 0.935, 0.0582, 0.4801], ["N", "2a", 0.034, 0.1805, 0.9313], ["N", "2a", 0.1906, 0.1831, 0.0558], ["N", "2a", 0.6735, 0.2802, 0.1726], ["N", "2a", 0.8336, 0.2482, 0.1399], ["S", "2a", 0.1614, 0.4994, 0.87], ["S", "2a", 0.7019, 0.0447, 0.5038]]}}, "measured": ["Measured at an unlisted temperature: a = 13.953 Å, b = 4.642 Å, c = 12.389 Å and β = 103.55° (Peng et al., Inorganic chemistry, 2006; COD 4350222). The relaxed volume is 6.8% smaller. In the measured cell, the relaxed fractional coordinates put every atom but H within 0.16 Å of its measured place, and every H within 0.34 Å. A measured place of H is often rough, above all where it was found with X-rays, which hardly see H and put it too near the atom that it is bonded to."], "notes_on_the_results": {"notes": ["DFT reaches this structure both by itself and after a learned potential has taken the relaxation's first steps. No distortion of lower symmetry was looked for, except any that an order of spins or orbitals brings, so the crystal may be unstable against one.", "Its volume ends 7% smaller than in the measured structure from which it began. The calculation leaves out thermal and zero-point expansion.", "The strongest bonds, judged by their lengths, form separate C₁₆H₁₄N₄S₂ groups, and the shortest contact between those is H–H at 2.22 Å. Between atoms other than H it is C–N at 3.31 Å.", "No moments survive from a start with parallel spins.", "The band gap is indirect, from the zone-boundary point k = (0, 0.5, 0) to the zone-boundary point k = (0.5, 0, 0). The least direct gap lies at the zone-boundary point k = (0.5, 0, 0). Here k is in the reciprocal axes of the conventional cell."]}, "run_times": {"relaxation_and_ground_state": ["The learned potential PET-MAD, first guess at the structure, which DFT may not use (72 atoms): 48 s on 4 vCPUs (Intel Xeon).", "r²SCAN+rVV10 single point, 2 runs (72 atoms, 16 k-points, spin-polarised): 21 s each on 16 vCPUs (AMD EPYC).", "r²SCAN+rVV10 relaxation, 4 runs (72 atoms): from 26 s (15 k-points, 8 steps) to 70 s (16 k-points, 13 steps) on 16 vCPUs, summing to 3.3 min.", "r²SCAN+rVV10 single point with band energies, 2 runs (72 atoms, 16 k-points): 33 s (bands at 44 k-points) and 70 s (bands at 27 k-points) on 16 vCPUs.", "Together these used 95 vCPU-minutes."]}}